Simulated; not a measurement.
{"series": "Loss of OH from MH2(OH) as a radical, in the gas", "what_changes": "the central atom, M", "about": "These values are gathered from the members' own records, and the series may have further members that aren't given here. A pair of members is compared in the methods that have both. The methods disagree on it if two put it in opposite orders, each by more than any stated margin, and it's otherwise too close to tell if one is within that margin. Signs are counted likewise. A percentage is null where the mean size is within the margin. Agreement between methods doesn't show that they're right.", "quantities": [{"quantity": "the reaction's enthalpy at 298 K, in kJ/mol", "methods_and_checks": ["Single points, in Gaussian bases, on PBE0-D3(BJ) structures, with shared vibrational and spin–orbit terms. CCSD(T) is in a triple-zeta basis, with MP2's correction to quadruple zeta. A member may never have been made. The check that follows covers only the members that are marked as within it. On 36 measured main-group bond enthalpies (nearly all to H, halogens or alkyls, and none of them to Ga or In), ωB97M-V is off by a mean of 10 kJ/mol (3.1%), and passes the marks that were set beforehand."], "members": [{"member": "BH2(OH)", "ωB97M-V": 638.4, "PBE0-D3(BJ)": 621.0, "r²SCAN-D4": 612.7, "ωB97M(2)": 636.8, "CCSD(T)": 630.1}, {"member": "AlH2(OH)", "ωB97M-V": 547.3, "PBE0-D3(BJ)": 518.6, "r²SCAN-D4": 523.3, "ωB97M(2)": 545.4, "CCSD(T)": 543.6}, {"member": "GaH2(OH)", "ωB97M-V": 447.7, "PBE0-D3(BJ)": 436.6, "r²SCAN-D4": 439.4, "ωB97M(2)": 457.4, "CCSD(T)": 456.9}, {"member": "InH2(OH)", "ωB97M-V": 387.4, "PBE0-D3(BJ)": 373.2, "r²SCAN-D4": 375.6, "ωB97M(2)": 393.1, "CCSD(T)": 389.2}, {"member": "PH2(OH)", "ωB97M-V": 375.9, "PBE0-D3(BJ)": 359.8, "r²SCAN-D4": 353.0, "ωB97M(2)": 375.7, "CCSD(T)": 367.4}, {"member": "AsH2(OH)", "ωB97M-V": 319.3, "PBE0-D3(BJ)": 313.0, "r²SCAN-D4": 309.1, "ωB97M(2)": 326.9, "CCSD(T)": 317.2}, {"member": "SbH2(OH)", "ωB97M-V": 316.2, "PBE0-D3(BJ)": 308.8, "r²SCAN-D4": 308.0, "ωB97M(2)": 323.0, "CCSD(T)": 315.5}, {"member": "BiH2(OH)", "ωB97M-V": 276.8, "PBE0-D3(BJ)": 272.1, "r²SCAN-D4": 273.5, "ωB97M(2)": 283.6, "CCSD(T)": 278.0}], "agreement": {"margin": 4.0, "all methods": {"on_each_member's_sign": {"agree": 8, "disagree": 0}, "on_each_pair's_order": {"agree": 27, "disagree": 0, "too_close_to_tell": 1}}, "PBE0-D3(BJ) against ωB97M-V": {"on_each_member's_sign": {"agree": 8, "disagree": 0}, "on_each_pair's_order": {"agree": 27, "disagree": 0, "too_close_to_tell": 1}, "mean_difference": -13.2, "mean_absolute_difference_as_percent_of_the_mean_size": 3.2, "mean_absolute_difference_in_changes_between_members_as_percent_of_their_mean_size": 6.2}, "r²SCAN-D4 against ωB97M-V": {"on_each_member's_sign": {"agree": 8, "disagree": 0}, "on_each_pair's_order": {"agree": 27, "disagree": 0, "too_close_to_tell": 1}, "mean_difference": -14.3, "mean_absolute_difference_as_percent_of_the_mean_size": 3.5, "mean_absolute_difference_in_changes_between_members_as_percent_of_their_mean_size": 6.9}, "ωB97M(2) against ωB97M-V": {"on_each_member's_sign": {"agree": 8, "disagree": 0}, "on_each_pair's_order": {"agree": 27, "disagree": 0, "too_close_to_tell": 1}, "mean_difference": 4.11, "mean_absolute_difference_as_percent_of_the_mean_size": 1.2, "mean_absolute_difference_in_changes_between_members_as_percent_of_their_mean_size": 3.7}, "CCSD(T) against ωB97M-V": {"on_each_member's_sign": {"agree": 8, "disagree": 0}, "on_each_pair's_order": {"agree": 27, "disagree": 0, "too_close_to_tell": 1}, "mean_difference": -1.39, "mean_absolute_difference_as_percent_of_the_mean_size": 1.1, "mean_absolute_difference_in_changes_between_members_as_percent_of_their_mean_size": 4.7}}}, {"quantity": "the length of the bond that breaks, in Å", "methods_and_checks": ["Relaxed in PBE0-D3(BJ), in the DFT code. On 33 measured gas-phase bond lengths, PBE0-D3(BJ) is off by a mean of 0.009 Å (0.5%), and passes the marks that were set beforehand."], "members": [{"member": "BH2(OH)", "PBE0-D3(BJ)": 1.348}, {"member": "AlH2(OH)", "PBE0-D3(BJ)": 1.696}, {"member": "GaH2(OH)", "PBE0-D3(BJ)": 1.781}, {"member": "InH2(OH)", "PBE0-D3(BJ)": 1.994}, {"member": "PH2(OH)", "PBE0-D3(BJ)": 1.657}, {"member": "AsH2(OH)", "PBE0-D3(BJ)": 1.796}, {"member": "SbH2(OH)", "PBE0-D3(BJ)": 1.97}, {"member": "BiH2(OH)", "PBE0-D3(BJ)": 2.073}]}]}